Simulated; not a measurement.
{"formula": "CuNi3Pd2Te8", "space_group": "R3m", "property": "plasma frequency and Fermi velocity", "method": {"name": "r²SCAN", "program": "The DFT code and BoltzTraP2 26.3.1", "known_error": "In our tests on 28 metals, its plasma frequencies missed the measured ones by 13% in the median and were mostly too high, most of all in the magnets Fe and FeSn, at 1.7 and 2.6 times the measured."}, "notes": ["BoltzTraP2 interpolated the bands from 476 irreducible k-points. The sums over the Fermi surface are at 300 K, without spin–orbit coupling. The plasma frequency is Drude's, unscreened. All electrons are taken to have one mean free path λ, which isn't calculated. Correlations that make electrons heavier are left out.", "These are the figures of the magnetic order that is given, and can change much with that order."], "caution": "The crystal's structure or ground state is in some doubt; see the notes after the results.", "values": {"plasma_frequency_eV": 3.26, "rms_fermi_velocity_1e5_m_per_s": 4.12, "resistivity_times_mean_free_path_1e-16_ohm_m2": 21.2, "lowest_plasma_frequency_eV": 3.24, "highest_plasma_frequency_eV": 3.28, "resistivity_times_mean_free_path_along_best_axis_1e-16_ohm_m2": 21.1, "resistivity_times_mean_free_path_along_worst_axis_1e-16_ohm_m2": 21.4, "spin_polarisation_of_current_percent": 3}, "structure": {"cell": {"a": 7.691, "c": 19.213}, "sites": [["Cu", "3a", 0, 0, 0], ["Ni", "9b", 0.1666, 0.8334, 0.2064], ["Pd", "3a", 0, 0, 0.373], ["Pd", "3a", 0, 0, 0.7456], ["Te", "3a", 0, 0, 0.1337], ["Te", "3a", 0, 0, 0.6096], ["Te", "9b", 0.1523, 0.8477, 0.4639], ["Te", "9b", 0.1778, 0.8222, 0.9496]], "relaxed_in": "r²SCAN", "starting_structure": "a calculated one from the Alexandria database"}, "ground_state": {"method": "r²SCAN", "program": "dft", "energy_above_hull_meV_per_atom": 12, "magnetic_order": "ferrimagnetic", "kind_of_order_is_decided_in_this_method": false}, "notes_on_the_results": {"notes": ["The plasma frequency is 3.24 eV in the ab plane and 3.28 along c, with a root mean square of 3.26.", "The resistivity times λ is 21.1 × 10⁻¹⁶ Ω m² in the ab plane and 21.4 along c, with a harmonic mean of 21.2.", "The mean plasma frequency is 2.34 eV for the majority spin and 2.27 eV for the minority spin, which add in squares. In these sums the two spins have 0.27 and 0.29 states per eV and atom, with root-mean-square velocities of 4.28 and 3.97 × 10⁵ m/s. With one relaxation time, the current's spin polarisation is 3%, in favour of the majority spin.", "The remaining notes are on the crystal's structure and ground state.", "The magnetic order is undecided, since the lowest states are too close to rank with confidence. DFT often gives a metal weak moments that the real one lacks, so this one's may not be real."]}, "run_times": {"this_property": ["r²SCAN single point with band energies, 6 runs (14 atoms, 7×7×7 k-mesh, spin-polarised): from 70 s (bands at 68 k-points) to 3.2 min (bands at 320 k-points) on 16 vCPUs (AMD EPYC), summing to 15 min.", "BoltzTraP2, band interpolation and Boltzmann transport, 3 runs (14 atoms, 16 bands): from 6 s (68 irreducible k-points) to 6 s (476 irreducible k-points) on 4 vCPUs (Intel Xeon), summing to 18 s.", "Together these used 3.9 vCPU-hours."]}}